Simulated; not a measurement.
{"formula": "In5Bi2", "space_group": "C2/m", "property": "Bader charges", "method": {"name": "r²SCAN+rVV10, with Bader's analysis of the density", "program": "our DFT code", "known_error": "In our tests on over 100 crystals, our DFT code's and VASP's mean charges of an element differed by 0.01 e in the median, and by about 0.3 e at most, in perchlorates, where our DFT code's match a calculation with all the electrons."}, "notes": ["Sites are numbered by element in the order of the structure's list, and are given only where an element's atoms differ by 0.05 e or more.", "A Bader charge is not an oxidation state: in a salt it's usually smaller, and in an alloy it also counts how the atoms share the space.", "Our own script averages the atoms' charges, and gives any maximum of the density on a bond between two like atoms of a non-metal or metalloid to those atoms.", "Electrons between the atoms, as in an electride, count as an atom's unless the density has a maximum there.", "The values leave out spin–orbit coupling."], "caution": "The crystal's structure or ground state is in some doubt; see the notes after the results.", "structure": {"cell": {"a": 13.975, "b": 4.375, "c": 6.693, "beta": 93.48}, "sites": [["In", "2a", 0, 0, 0], ["In", "4i", 0.099, 0, 0.4261], ["In", "4i", 0.2899, 0, 0.7836], ["Bi", "4i", 0.3751, 0, 0.2263]], "relaxed_in": "r²SCAN+rVV10", "starting_structure": "a calculated one from the Alexandria database"}, "values": {"mean_charges_e": {"In": 0.15, "Bi": -0.38}, "charges_of_unlike_sites_e": {"In1": 0.22, "In2": 0.1, "In3": 0.17}, "mean_basin_volumes_Å3": {"In": 27.1, "Bi": 34.5}}, "ground_state": {"method": "r²SCAN+rVV10", "program": "our DFT code", "energy_above_hull_meV_per_atom": 41, "magnetic_order": "none"}, "notes_on_the_results": {"notes": ["The remaining notes are on the crystal's structure and ground state.", "The crystal's relaxation moved far from the starting structure."]}, "run_times": {"this_property": ["Our DFT code, r²SCAN+rVV10 single point with Bader charges (7 atoms, 480 k-points): 13 s on 16 vCPUs (AMD EPYC)."]}}